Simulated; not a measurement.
{"kind": "the pinning of a ferroelectric domain wall by a point defect", "material": "AlN", "phase": "wurtzite (P6₃mc), whose non-polar parent has flat hexagonal layers. That phase is assumed, and needn't be the stable one, nor switch in practice", "condition": "on its own relaxed lattice", "wall": "180° wall on (10-10), the zigzag inversion boundary IDB*", "defect": "Y in place of Al, neutral", "site": "at (0.333, 0.667, 0) of the non-polar parent's cell", "method": "Plane-wave PAW DFT at 0 K, with no applied field and no zero-point energy, in our DFT code, whose builds are named with the runs below. The main method is r²SCAN+rVV10, on whose forces the structures were relaxed. The periodic cell has 432 sites and two walls, and is 24 Å long. Its vectors are held at the clean cell's, midway through a step. The defect repeats every 12.4 Å along the wall, one to 185 Å², and every energy is for that area. One wall was put at 4 places, 2.7 Å apart. At each, the defect began on its own site, wherever the switching had carried that, and its diffusion wasn't searched. Deep in a domain the defect lies 7.2 Å or more from either wall. Each time DFT relaxed it, the learned potential PET-MAD then relaxed 11 shaken copies, and DFT tried the lowest other forms that it found, and those from the wall's other places, if any. A wall's stated distance leaves out any slide or lean of under a fifth of a step. At its lowest place, the host's moves and any empty site count from a clean cell whose wall lies only about there, which can shift them by 0.1 Å or more. A climbing elastic band joins each place to the next. It began on the clean wall's path, and on another too where PET-MAD found a lower one from other orders of the moving rows. The wall was held flat, so that all the rows of atoms in one plane reverse together, and PET-MAD proposed the band's steps. A wall that moves row by row meets lower barriers. The values in r²SCAN, PBEsol, LDA and HSE06 are single points on the main method's structures, stretched to each one's own lattice, which tend to agree better than separate relaxations would. Our DFT code's energies are on a shifted 2×2×1 k-mesh, at a cutoff of 540 eV (510 in HSE06). Its search for lower electronic states was on for each of those points, which were closed shells, without spin.", "numerical_checks": "For 55 cases in AlN, GaN and ZnO, a cell of 1.5 or 2 times the area, with longer columns, changed 54 bindings by 0.012 eV on average (7% of their mean size, and 0.15 eV at most, though some under 0.04 eV rose by half or more), and one by 0.22 eV, or 46% (GaN's N vacancy with a charge of +3, which took another form in the wider cell). But the barrier through the defect, less the clean wall's, fell in 46 of the 47 that have one, on average by about 100% of its mean size, and in nine enough to change its sign. For three defects in PbTiO₃, at 2.25 times the area, those two changes were 27% and 87%. For six at HfO₂'s Pbca wall, at twice the area, they were 7% and 104%, and for a charged vacancy the second changed sign. At another of HfO₂'s (010) walls three bindings fell by 8 to 38%, most for a charged vacancy that had held the wall partway through a step. So barriers, and such bindings, hold only for the cell that is named. Other walls of fluorites, and the niobates, hadn't been compared so. In 16 cases VASP's bindings on the same structures differed by 4% on average. Three times as many shaken copies changed none of 15 defects in AlN, HfO₂ and PbTiO₃ by over 1 meV, but shakes can miss a lower form altogether. Only fluorites can have had such starts, and the method says if they did. ", "series": ["The 180° wall on (10-10), the zigzag inversion boundary IDB*, in AlN, on its own relaxed lattice, with a defect at (0.333, 0.667, 0) of the non-polar parent's cell, in a supercell of 432 sites, changing the defect", "The 180° wall on (10-10), the zigzag inversion boundary IDB*, in AlN, with Y in place of Al, neutral, at (0.333, 0.667, 0) of the non-polar parent's cell, changing the cell's width"], "lab_check": "No measured barrier or binding energy was found, nor any directly measured wall energy, so those are unchecked. The main method met five of six marks on walls' structure and gap, which were set beforehand. At GaN's (10-10) wall one domain's Ga layers lie 7.5 pm along c from the other's N layers, against a measured 8 ± 1 (7% less), and the wall expands by 4.7 pm, against 0 ± 4, which is the miss (1.7% of the planes' spacing; Labat et al., doi:10.1021/acsnano.5b03857). That plane is lower than (11-20), as is seen. The gap there is unchanged within 0.4%, where luminescence suggests a fall of 0.55% (arXiv:1607.04036). That met its mark only barely, so small changes of a gap shouldn't be trusted. In GaN with 31% Sc, the steps between facing columns are 2% larger for the metals, and 15% smaller for N, than those imaged in a film that its authors modelled at that share (arXiv:2312.08645).", "frame": "The wall lies in the xy plane, with the domain A above it and B below, and a step moves it upwards, so that B grows. From the non-polar parent, A's cations are shifted against its anions towards +x, and B's towards −x, and at a 90° wall both towards +z as well. A row is a line of atoms along x.", "meanings": "The binding energy is how far the lowest of the wall's places lies below the defect deep in the domain that it prefers. It's about zero or negative for a defect that repels the wall. The highest climb is the largest rise from any place to a later one as the wall passes, where steps beyond those calculated are taken to have the clean barrier.", "binding_energy_eV": {"r²SCAN+rVV10": 0.084, "r²SCAN": 0.076, "PBEsol": 0.1, "LDA": 0.105, "HSE06": 0.096}, "energy_deep_in_B_less_that_deep_in_A_eV": {"r²SCAN+rVV10": 0.0, "r²SCAN": 0.0, "PBEsol": 0.0, "LDA": 0.0, "HSE06": 0.0}, "clean_wall's_barrier_eV": {"r²SCAN+rVV10": 6.034, "r²SCAN": 6.017, "PBEsol": 5.594, "LDA": 5.791, "HSE06": 5.947}, "barrier_of_the_step_through_the_defect_upwards_and_downwards_eV": {"r²SCAN+rVV10": [6.145, 5.965], "r²SCAN": [6.125, 5.955], "PBEsol": [5.671, 5.496], "LDA": [5.87, 5.685], "HSE06": [6.047, 5.866]}, "highest_climb_to_pass_the_defect_upwards_and_downwards_eV": {"r²SCAN+rVV10": [6.145, 6.118], "r²SCAN": [6.125, 6.092], "PBEsol": [5.694, 5.694], "LDA": [5.895, 5.895], "HSE06": [6.047, 6.043]}, "agreement": "The methods agree on the sign of the defect's binding energy to the wall, and span 28% of the largest value. The methods disagree on the sign of the barrier of the step through the defect, as the mean of its two directions, less the clean wall's, and span 157% of the largest value. The methods agree on the sign of the highest climb to pass the defect, in the harder direction, less the clean wall's barrier, and span 10% of the largest value.", "as_the_wall_passes": {"states": ["defect deep in A", "wall 3.6 Å below the defect", "top of band 1", "wall 0.9 Å below the defect", "top of band 2", "wall 1.8 Å above the defect", "top of band 3", "wall 4.5 Å above the defect", "defect deep in B"], "energies_eV": {"r²SCAN+rVV10": [0.0, -0.038, 6.002, -0.084, 6.061, 0.097, 5.998, 0.008, 0.0], "r²SCAN": [0.0, -0.039, 5.981, -0.076, 6.05, 0.095, 5.977, 0.008, 0.0], "PBEsol": [0.0, -0.029, 5.56, -0.1, 5.571, 0.075, 5.566, 0.006, 0.0], "LDA": [0.0, -0.031, 5.76, -0.105, 5.765, 0.08, 5.761, 0.006, 0.0], "HSE06": [0.0, -0.034, 5.899, -0.096, 5.951, 0.085, 5.908, 0.007, 0.0]}}, "in_r²SCAN+rVV10": {"clean_wall_energy_mJ_per_m2": 257, "single_domain": {"lattice_Å": {"a": 3.104, "c": 4.973}, "change_of_polarisation_as_the_wall_passes_by_Berry_phases_µC_per_cm2": 269.7}, "deep_in_A": {"Y in place of Al": {"distances_to_the_nearest_counter_ions_Å": [2.16, 2.16, 2.16, 2.2, 2.92], "Bader_charge": 1.96}, "furthest_move_of_a_host_atom": "N, by 0.30 Å"}, "deep_in_B": {"Y in place of Al": {"distances_to_the_nearest_counter_ions_Å": [2.16, 2.16, 2.16, 2.2, 2.91], "Bader_charge": 1.96}, "furthest_move_of_a_host_atom": "N, by 0.30 Å"}, "at_the_lowest_of_the_wall's_places": {"Y in place of Al": {"distances_to_the_nearest_counter_ions_Å": [2.15, 2.15, 2.16, 2.28, 2.69], "Bader_charge": 1.98}, "furthest_move_of_a_host_atom": "N, by 0.32 Å"}}, "from_the_last_filled_level_to_the_first_empty_one_on_the_k-mesh_deep_in_A_deep_in_B_and_at_the_lowest_place_eV": {"r²SCAN+rVV10": [5.18, 5.18, 5.01], "HSE06": [5.94, 5.94, 5.82], "with_the_walls_and_no_defect": {"r²SCAN+rVV10": 5.18, "HSE06": 5.93}}, "structure_in_r²SCAN+rVV10": {"about": "The atoms within 3.9 Å of the defect at the lowest of the wall's places, in Å from it.", "atoms": ["Y 0.000 0.000 0.000", "N -0.443 -1.813 1.064", "N -0.444 1.813 1.064", "N 0.226 0.000 -2.144", "N 2.276 0.000 -0.036", "N -2.693 0.000 0.048", "Al 2.115 0.000 -1.916", "Al -2.292 -1.643 0.968", "Al -2.292 1.643 0.968", "Al 0.240 3.179 0.055", "Al 0.240 -3.179 0.055", "Al 0.245 -1.606 2.765", "Al 0.245 1.607 2.765", "Al -0.422 1.581 -2.806", "Al -0.422 -1.582 -2.805", "Al 2.754 1.555 0.884", "Al 2.754 -1.555 0.884", "Al -2.888 0.000 -1.866", "N 0.141 3.095 -1.841", "N 0.141 -3.095 -1.840", "N -0.347 0.000 3.590", "N 2.143 -1.553 2.691", "N 2.143 1.554 2.691", "N 2.158 3.112 0.028", "N 2.158 -3.112 0.028"]}, "run_times": ["r²SCAN+rVV10 relaxation of the unit cell in our DFT code, with starts or steps proposed by the learned potential PET-MAD, and its Berry phases (4 atoms): 26 s on 8 vCPUs (AMD EPYC).", "r²SCAN+rVV10 relaxations and elastic bands of a clean wall in our DFT code, with starts or steps proposed by the learned potential PET-MAD (36 atoms): 259 s on 8 vCPUs (AMD EPYC).", "r²SCAN+rVV10 single points in our DFT code, with a search for lower electronic states (36 atoms): 39 s on 8 vCPUs (AMD EPYC).", "r²SCAN+rVV10 relaxations and elastic bands of the clean wall in the defect's cell, in our DFT code, with starts or steps proposed by the learned potential PET-MAD (432 atoms): 4,038 s on 32 vCPUs (AMD EPYC).", "r²SCAN+rVV10 relaxations of the defect with the wall at one place, in our DFT code, with starts or steps proposed by the learned potential PET-MAD, 6 runs (432 atoms): 374 to 1,182 s each on 16 vCPUs (AMD EPYC, Intel Xeon, Intel Xeon 6975P-C).", "r²SCAN+rVV10 relaxations in our DFT code, where the defect's forms at the wall's places differed, from each other's: 6 s on 16 vCPUs (Intel Xeon).", "r²SCAN+rVV10 elastic bands of one step of the wall, in our DFT code, with starts or steps proposed by the learned potential PET-MAD, 3 runs (432 atoms): 8,975 to 14,176 s each on 16 vCPUs (AMD EPYC 9755, Intel Xeon 6975P-C, Intel Xeon Platinum 8488C).", "r²SCAN+rVV10 single points in our DFT code, with a search for lower electronic states, 2 runs (432 atoms): 626 to 3,047 s each on 16 vCPUs (AMD EPYC, Intel Xeon).", "r²SCAN relaxation of the unit cell in our DFT code, with starts or steps proposed by the learned potential PET-MAD, and its Berry phases (4 atoms): 22 s on 8 vCPUs (AMD EPYC).", "r²SCAN single points in our DFT code, with a search for lower electronic states, 2 runs (432 atoms): 438 to 3,781 s each on 16 vCPUs (AMD EPYC, Intel Xeon).", "PBEsol relaxation of the unit cell in our DFT code, with starts or steps proposed by the learned potential PET-MAD, and its Berry phases (4 atoms): 20 s on 8 vCPUs (AMD EPYC).", "PBEsol single points in our DFT code, with a search for lower electronic states, 2 runs (432 atoms): 320 to 881 s each on 16 vCPUs (AMD EPYC).", "LDA relaxation of the unit cell in our DFT code, with starts or steps proposed by the learned potential PET-MAD, and its Berry phases (4 atoms): 17 s on 8 vCPUs (AMD EPYC).", "LDA single points in our DFT code, with a search for lower electronic states, 2 runs (432 atoms): 318 to 1,028 s each on 16 vCPUs (AMD EPYC, Intel Xeon).", "HSE06 relaxation of the unit cell in our DFT code, with starts or steps proposed by the learned potential PET-MAD (4 atoms): 19 s on 8 vCPUs (AMD EPYC).", "HSE06 single points in our DFT code, with a search for lower electronic states (432 atoms): 184 s on one H200.", "HSE06 single points in our DFT code, with a search for lower electronic states (432 atoms): 340 s on one H100."]}